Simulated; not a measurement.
{"formula": "Sc4Co2In5", "space_group": "P2/m", "property": "orbital make-up of the electronic states", "method": {"name": "r²SCAN, with Löwdin's projections of the states", "program": "our DFT code", "known_error": "In our tests on 61 crystals, our DFT code and VASP agreed within 0.05 eV on a centre and 1 point on a share nine times in ten, but another choice of orbitals often changes a share by 10 to 60% of itself, and typically moves a centre by 0.1 eV, or by 0.3 for an early metal's d and 0.7 for a metal's p."}, "notes": ["Our DFT code projects the states on free atoms' orbitals, made orthogonal by Löwdin's method, and our own script averages over energy, so counts and shares are approximate.", "A shell's centre is the mean energy of the middle 80% of its filled states, over all its element's atoms, and its marks are the means around their 10% and 90% points. Its count includes its share of the bonds, so a formally empty shell has one too.", "Energies are from the Fermi level, and states are counted down to −12 eV, or −17 for Sc 3d, In 5s and In 5p. A shell may have gaps between its marks, so its centre is a mean and needn't be a level. Weight in a distant band can pull a mark far out, and the centre too.", "Densities of states are of both spins, and are converged to about 5%, except beside narrow peaks and in dips. Those at the Fermi level are averaged over about 0.1 eV, so beside a steep edge they take in its tail.", "The rest of the states lies in shells that aren't named, such as most elements' outer s, or in no orbital, as between the atoms. Most metals' empty p shells aren't projected on, so their neighbours' counts and shares take in part of that weight.", "The d shell of Sc is wide enough to take in part of the neighbours' states, so its weight in the filled states and at the Fermi level can be too high.", "These states are calculated without spin–orbit coupling, which would split In 5p.", "The remaining notes are on the crystal's structure and ground state.", "r²SCAN can give a metal moments that are too large, or that the real one lacks, and can choose the wrong order."], "structure": {"cell": {"a": 7.456, "b": 3.318, "c": 9.117, "beta": 95.31}, "sites": [["Sc", "2m", 0.2912, 0, 0.5641], ["Sc", "2m", 0.316, 0, 0.1621], ["Co", "2n", 0.4298, 0.5, 0.3744], ["In", "1b", 0, 0.5, 0], ["In", "2n", 0.0458, 0.5, 0.3329], ["In", "2n", 0.3459, 0.5, 0.8587]], "relaxed_in": "r²SCAN", "starting_structure": "a calculated one, made by putting other elements into a structure from the Materials Project or the Crystallography Open Database and relaxing it with the learned potential PET-OMat"}, "values": {"filled_shells": {"Sc 3d": {"electrons_per_atom": 1.9, "centre_eV": -1.72, "lower_mark_eV": -4.5, "upper_mark_eV": -0.3}, "Co 3d": {"electrons_per_atom": 7.8, "centre_eV": -2.05, "lower_mark_eV": -3.3, "upper_mark_eV": -0.9}, "In 5s": {"electrons_per_atom": 1.2, "centre_eV": -5.67, "lower_mark_eV": -8.2, "upper_mark_eV": -2.2}, "In 5p": {"electrons_per_atom": 2.3, "centre_eV": -2.68, "lower_mark_eV": -6.6, "upper_mark_eV": -0.5}}, "states_at_the_fermi_level_per_eV_per_atom": 0.42, "mean_states_per_eV_per_atom_in_ranges_from_the_fermi_level": {"−1.5 to 0 eV": 0.79, "−0.3 to 0 eV": 0.6, "0 to 0.3 eV": 0.43, "0 to 1.5 eV": 0.56}, "shares_at_the_fermi_level_percent": {"Sc 3d": 44, "In 5p": 34, "Co 3d": 10, "In 5s": 3, "the rest": 8}, "states_at_the_fermi_level_per_eV_per_atom_of_its_element": {"Sc 3d": 0.5, "Co 3d": 0.24, "In 5s": 0.031, "In 5p": 0.31}}, "ground_state": {"method": "r²SCAN", "program": "our DFT code", "energy_above_hull_meV_per_atom": 0, "magnetic_order": "ferromagnetic"}, "notes_on_the_results": {"notes": ["Within 1.5 eV of the Fermi level the density of states, per eV and atom and averaged over about 0.1 eV, is highest (1.14) at −1.20 eV. Within 1.5 eV of the Fermi level it is lowest (0.40) at +0.05 eV."]}, "run_times": {"this_property": ["Our DFT code, r²SCAN single point with density of states (11 atoms, 220 k-points, 1,440-point k-mesh for the density of states, spin-polarised): 2.1 min on 16 vCPUs (AMD EPYC)."]}}